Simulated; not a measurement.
{"formula": "Ag3UBr2F6", "space_group": "C2/m", "property": "relaxed structure and formation energy", "method": {"name": "r²SCAN+U (U = 1 eV on uranium)", "program": "dft", "known_error": "On oxides and halides of Ce and uranium in our tests, it missed measured formation enthalpies by 0.04 eV per atom on average."}, "notes": ["DFT took every step of the relaxation. No distortion of lower symmetry was looked for, except any that an order of spins or orbitals brings, so the crystal may be unstable against one.", "The values with spin–orbit coupling rest on a further run, with no atom moved and the spins started along c. All the others leave it out.", "The hull is built from a list of measured and predicted phases of these elements, in the same method. Most of those were relaxed by a learned potential and then loosely by DFT, which in a few left the potential's cell as it was.", "The energies of the metals with a U, and of O₂, F₂ and Cl₂, each have a shift that is fitted to measured formation enthalpies.", "In our tests on fluorides of Cr and Co, the method favoured the metal's higher valence by about 0.2 eV per metal atom, which bears on the energy above the hull.", "A label such as Ag1 counts that element's sites, in the structure's order.", "Our list of phases has no other structure of this formula, so none was compared.", "The moments on uranium are the spins alone, without the orbital moment, which opposes the spin and is usually as large or larger. The real moments on uranium, and their order, may be quite different, or they may vanish.", "Uranium has no stable isotope, so this crystal is radioactive.", "The formation energy isn't corrected for spin–orbit coupling.", "In our tests on UO₂, CeO₂ and CeF₃, the gap in r²SCAN+U was about 1 to 3 eV too narrow (against the measured gaps in Chen and Kaltsoyannis, J. Phys. Chem. C 126, 11426, 2022; Lukens et al., Chemical Science, 2023; and Itoh et al., Journal of Luminescence, 2009).", "With spin–orbit coupling a gap in r²SCAN+U is usually too narrow, so it needn't be nearer the real one than the gap without.", "r²SCAN+U can choose the wrong magnetic order, or give one to a crystal that really has none."], "caution": "Some of these results are doubtful; see the notes after them.", "values": {"formation_energy_eV_per_atom": -2.212, "energy_above_hull_meV_per_atom": 28, "band_gap_eV": 1.98, "gap_is_direct": true, "least_direct_gap_eV": 1.98, "density_g_per_cm3": 5.66, "volume_Å3_per_atom": 20.43, "magnetic_order": "ferromagnetic", "kind_of_order_is_decided_in_this_method": false, "net_moment_μB_per_formula_unit": 1.0, "band_gap_with_spin_orbit_eV": 1.76, "dimensions_of_bonding": 3, "is_polar": false, "nearest_neighbours_Å": {"U–F": 2.08, "Ag–Br": 2.57, "Ag–F": 2.6}, "neighbours": {"Ag1": "4 F at 2.60 Å and 2 Br at 2.68 Å", "Ag2": "2 Br at 2.57 Å and 2 F at 2.77 Å [AgBr₂F₂, flat, with angles of 90 and 180°; 2 more F at 2.96 Å]", "U": "6 F (2 at 2.08 and 4 at 2.09 Å) [UF₆ octahedron]", "Br": "3 Ag (2 at 2.57 and 1 at 2.68 Å)", "F1": "1 U at 2.08 Å and 2 Ag at 2.77 Å", "F2": "1 U at 2.09 Å and 1 Ag at 2.60 Å"}, "shortest_distances_of_other_pairs_Å": {"Ag–Ag": 3.63, "Ag–U": 3.96}, "lowest_mixture_of_other_formulas": [{"formula": "AgUF6", "space_group": "P4_2/mcm", "share_of_atoms": 0.667, "formation_energy_eV_per_atom": -3.132, "structure_is_from": "the Materials Project"}, {"formula": "AgBr", "space_group": "Fm-3m", "share_of_atoms": 0.333, "formation_energy_eV_per_atom": -0.456, "structure_is_from": "the Materials Project"}], "energy_above_that_mixture_meV_per_atom": 28}, "structure": {"cell": {"a": 14.077, "b": 7.262, "c": 4.798, "beta": 91.45}, "sites": [["Ag", "2a", 0, 0, 0], ["Ag", "4f", 0.25, 0.25, 0.5], ["U", "2d", 0, 0.5, 0.5], ["Br", "4i", 0.1825, 0, 0.1722], ["F", "4i", 0.3775, 0, 0.7319], ["F", "8j", 0.0606, 0.2922, 0.7461]], "relaxed_in": "r²SCAN+U (U = 1 eV on uranium)", "before_relaxation": {"source": "a calculated one from the Alexandria database", "space_group": "C2/m", "cell": {"a": 14.622, "b": 7.463, "c": 5.073, "beta": 97.47}, "sites": [["Ag", "2a", 0, 0, 0], ["Ag", "4f", 0.25, 0.25, 0.5], ["U", "2d", 0, 0.5, 0.5], ["Br", "4i", 0.1793, 0, 0.1877], ["F", "4i", 0.3822, 0, 0.6957], ["F", "8j", 0.0595, 0.2972, 0.7496]]}}, "notes_on_the_results": {"notes": ["Another state ties with parallel spins, which are shown by convention.", "The lowest orders that were compared lie within 1 meV per magnetic atom of each other, so in this method the crystal would order only below about 10 K, if at all, unless other pairs of spins couple more strongly.", "Through its 2 Br and 4 F, Ag1 shares corners with 4 Ag (Ag–Br–Ag 122°) and 4 U. Through its 2 Br and 2 F, Ag2 shares edges with 2 Ag, and corners with 2 Ag (Ag–Br–Ag 122°) and 2 U. Through its 6 F, U shares corners with 8 Ag.", "Started from a learned potential's guess instead, DFT relaxes the crystal into another form, which isn't clearly lower.", "The formation energy is relative to fcc Ag, uranium's fitted energy, solid Br₂ and F₂'s fitted energy.", "The magnetic order is undecided, since the lowest states are too close to rank with confidence.", "Occupations of the f shells' natural orbitals, out of 1 for each spin, with U = 1 eV on uranium: U, majority 0.99, 0.21, 0.20 × 2, 0.08, 0.07 × 2 and minority 0.16, 0.15 × 2, 0.08, 0.07 × 2, 0.00. These 5f orbitals are found without spin–orbit coupling, which would mix them, so the real states are combinations of them.", "The electrons with a U may settle in several states, and this is the lowest that a search found in this cell.", "The band gap is direct, at Γ. Both edges of the gap belong to the majority spin."]}, "run_times": {"relaxation_and_ground_state": ["The learned potential PET-OMat, first guess at the structure, which DFT may not use (12 atoms): 13 s on 4 vCPUs (Intel Xeon).", "r²SCAN+U single point, 29 runs: from 9 s (12 atoms, 24 k-points, spin-polarised, light settings) to 88 s (24 atoms, 12 k-points, spin-polarised, light settings) on 4 vCPUs, summing to 16 min.", "r²SCAN+U single point, 7 runs (24 atoms, spin-polarised, light settings): from 15 s to 30 s (both of those: 18 k-points) on 16 vCPUs, summing to 2.8 min.", "r²SCAN+U search for the lowest filling of the orbitals, 4 runs (12 atoms, spin-polarised, light settings): from 10 s (12 k-points) to 39 s (9 k-points) on 4 vCPUs (AMD EPYC), summing to 94 s.", "r²SCAN+U relaxation, 11 runs (spin-polarised): from 11 s (12 atoms, 24 k-points, 2 steps) to 7.2 min (24 atoms, 18 k-points, 14 steps) on 16 vCPUs, summing to 23 min.", "r²SCAN+U single point with band energies, 2 runs (12 atoms, 150 k-points, spin-polarised): 34 s (bands at 35 k-points) and 51 s (bands at 85 k-points) on 16 vCPUs (Intel Xeon).", "r²SCAN+U single point with band energies (12 atoms, 24 k-points, bands at 10 k-points, spin-polarised): 13 s on 4 vCPUs (AMD EPYC).", "r²SCAN+U+SOC single point with band energies, 2 runs (12 atoms, 24 k-points): 70 s (bands at 10 k-points) and 5.4 min (with a search for the band edges over many further k-points) on 16 vCPUs (Intel Xeon).", "Together these used 10 vCPU-hours."]}}